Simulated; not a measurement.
{"series": "adsorption of a growth species, as the crystal changes (reaction: GaCH₃(g) → GaCH₃*; face: (111)A-2×2; cover: none)", "what_changes": "the crystal", "about": "These values are gathered from the members' own records, and the series may have further members that aren't given here. A pair of members is compared in the methods that have both. The methods disagree on it if two put it in opposite orders, each by more than any stated margin, and it's otherwise too close to tell if one is within that margin. Signs are counted likewise. A percentage is null where the mean size is within the margin. Agreement between methods doesn't show that they're right.", "quantities": [{"quantity": "the adsorption energy, in eV", "methods_and_checks": ["Plane-wave PAW DFT on slabs in the DFT code, with no zero-point terms. A learned potential proposed the structures, r²SCAN+rVV10 converged them, and any other method is a single point on those. This sort of step hasn't been checked against measurements. Where 17 of our saddles' energies from the gas were set against experiments, mostly for small molecules on silicon and metals, r²SCAN+rVV10 was off by 0.38 eV on average (70% of their mean size), and too low in 16. On the same structures the error was 0.30 eV (55%) in rev-vdW-DF2, 0.28 eV (51%) in RPBE. RPBE has no dispersion term, so can put a state that dispersion binds, as it does a large adsorbed molecule, far too high. The methods' agreement is therefore also counted without it."], "members": [{"member": "GaAs", "r²SCAN+rVV10": -1.62, "HSE06-D3(BJ)": -1.66, "rev-vdW-DF2": -1.25, "RPBE": -0.71}, {"member": "InP", "r²SCAN+rVV10": -2.3, "HSE06-D3(BJ)": -2.32, "rev-vdW-DF2": -1.96, "RPBE": -1.48}], "agreement": {"margin": 0.03, "all methods but RPBE": {"on_each_member's_sign": {"agree": 2, "disagree": 0}, "on_each_pair's_order": {"agree": 1, "disagree": 0}}, "all methods": {"on_each_member's_sign": {"agree": 2, "disagree": 0}, "on_each_pair's_order": {"agree": 1, "disagree": 0}}, "HSE06-D3(BJ) against r²SCAN+rVV10": {"on_each_member's_sign": {"agree": 2, "disagree": 0}, "on_each_pair's_order": {"agree": 1, "disagree": 0}, "mean_difference": -0.03, "mean_absolute_difference_as_percent_of_the_mean_size": 1.5, "mean_absolute_difference_in_changes_between_members_as_percent_of_their_mean_size": 2.9}, "rev-vdW-DF2 against r²SCAN+rVV10": {"on_each_member's_sign": {"agree": 2, "disagree": 0}, "on_each_pair's_order": {"agree": 1, "disagree": 0}, "mean_difference": 0.355, "mean_absolute_difference_as_percent_of_the_mean_size": 18.1, "mean_absolute_difference_in_changes_between_members_as_percent_of_their_mean_size": 4.4}, "RPBE against r²SCAN+rVV10": {"on_each_member's_sign": {"agree": 2, "disagree": 0}, "on_each_pair's_order": {"agree": 1, "disagree": 0}, "mean_difference": 0.865, "mean_absolute_difference_as_percent_of_the_mean_size": 44.1, "mean_absolute_difference_in_changes_between_members_as_percent_of_their_mean_size": 13.2}}}]}